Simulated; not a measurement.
{"step": "H in the N vacancy → the vacancy + H on a nearby anion, in a cell of charge +2", "site": "a vacancy of N", "place": "3.7 Å into the amorphous Si₃N₄ from interface 1, Si(001) under Si₃N₄", "stack": "Si₃N₄ on Si(001)", "series": ["the reactions of one N vacancy (at N206, a vacancy of N) in a stack of Si₃N₄ on Si(001), by the reagent", "the step H in the N vacancy → the vacancy + H on a nearby anion, in a cell of charge +2, at the N vacancy of amorphous Si₃N₄ in a stack of Si₃N₄ on Si(001), by its depth at interface 1, Si(001) under Si₃N₄"], "model": "The clean cell has 253 atoms and is 11.5 × 11.5 Å in the plane. It repeats 19 Å of Si and 10 Å of amorphous Si₃N₄, with no vacuum. In the plane the Si has r²SCAN's lattice constant (a = 5.444 Å). The film is one small network of about 2.9 g/cm³, which stands in for the glass. 12% of its atoms are H, which its band edges and permittivity leave out. The channel's atoms with one, two and three bonds to N number 1, 6 and 2 at interface 1, and 2, 5 and 3 at interface 2. The cell has one twofold N atom and one fourfold N atom. The cell is one of 48 networks that were annealed by switching bonds under a model of springs, with 18 H atoms on chosen sorts of site. The learned potential PET-MAD relaxed the lowest, and r²SCAN chose among eight for a low energy, a clean gap, a small field in the channel and a usual density. The cell was aged until 47 anneals and pushes with PET-MAD proposed nothing that r²SCAN put 0.01 eV lower. r²SCAN then relaxed its atoms and its period. A real interface has many local structures, and this is only one.", "method": "Plane-wave PAW DFT in our DFT code, with waves that fade out about a cutoff of 510 eV and end at 561, the one k-point (¼, ¼, ¼) and 0.01 eV of Gaussian smearing. A model of springs sketched routes for this step, with its possible partners and the sides from which they meet. A learned potential followed those, and proposed 4 routes. The meta-GGA r²SCAN took a single point at each one's top, and relaxed the ends of each, with all atoms free in a fixed lattice. It ran a climbing-image nudged elastic band of five inner images on 2 of them, and the one with about the lowest top is given, with a preference for the named bonds and for low ends. The values in the screened hybrid HSE06 and the double range-separated hybrid HISS are single points on r²SCAN's structures. A charge's periodic images are removed by this study's own solution of Komsa and Pasquarello's model for layered dielectrics. A band edge is the bulk's in the same functional, lined up by the potential in its layer. Every functional's start, top and end were solved with a search for lower electronic states. This is one step at one site of one model, and another mechanism can be lower. The energies have no vibrations, tunnelling or temperature.", "known_errors": "Against 10 measured activation energies of H₂'s reaction with dangling bonds and of the H's loss, with zero-point terms, HSE06 was 0.35 eV off on average (16% of their size). That missed our marks, but beat predicting no change between like cases. The others' mean misses were: HISS 0.36 eV (17%), r²SCAN 0.39 eV (18%). At the Si and Ge of a channel, its barriers counted from H₂ in the gas were on average 0.33 eV too low (21%), and its energies to free an H atom 0.48 eV too high (18%). Some of the measured barriers count from H₂ dissolved in the oxide, which could move that first error by 0.1 eV (6%) either way. Those are all in Si, SiGe, SiC or SiO₂, and no other material's, passivant's or step's energy was checked. In 162 cases drawn at random, a wider search from another seed found a top over 0.1 eV lower in r²SCAN for 11, by up to 1.05 eV (65% of its barrier). In 124 cases, VASP's r²SCAN barrier on the same structures differed by 0.01 eV on average (0.9%).", "notes": ["In r²SCAN the path passes a well of at least 0.26 eV, so it is more than one step, and only one of its tops was climbed.", "The hybrids' values are single points on r²SCAN's path.", "In r²SCAN another route's end, with the products placed otherwise, lies 0.90 eV under this one's, so the barrier from there is that much higher.", "In HSE06, HISS and r²SCAN the start has two holes in the stack's own bands, or on atoms further from the site. Its energy then may depend on this thin cell, so no barrier or reaction energy uses it.", "In HSE06, HISS and r²SCAN the top has a hole in the stack's own bands, or on atoms further from the site. Its energy then may depend on this thin cell, so no barrier or reaction energy uses it."], "conventions": "The reaction energy is the end's less the start's. Each is this route's own local minimum, with the reactants or the products side by side, and their lowest form can lie well under it. Atoms keep their numbers in the clean stack, but for added ones and the site's own H, which follow those, and z runs across the layers. Each near atom is given in one periodic image, so a bond may cross the cell's edge. An IAO charge is an atom's charge in our DFT code's intrinsic atomic orbitals. This thin cell's gap is wider than the bulk's, so it can hold a carrier on atoms that it would leave in a thick layer.", "bonds_in_r²SCAN": {"broken": ["Si166–N230", "Si171–Si192", "Si177–H254"], "formed": ["N230–H254"]}, "paths": {"r²SCAN": {"distance_along_it_angstrom": [0.0, 0.98, 1.8, 2.91, 4.21, 5.37, 6.63], "uncorrected_energy_eV": [0.0, 0.54, 2.33, 1.45, 1.71, 1.42, 1.0], "lengths_angstrom": {"Si166–N230": [1.79, 1.77, 1.78, 1.91, 3.32, 3.74, 3.63], "Si171–Si192": [2.41, 2.47, 2.47, 2.87, 2.73, 2.97, 3.01], "Si177–H254": [1.46, 1.47, 1.76, 2.42, 2.26, 2.09, 2.21], "N230–H254": [2.51, 2.33, 2.34, 2.27, 1.58, 1.02, 1.02]}}}, "hydrogen's_vibrations_in_r²SCAN": {"moving_atoms_with_all_others_held": ["H254"], "harmonic_modes_per_cm": {"start": [742, 845, 2307], "top": ["1413i", 1139, 1441], "end": [536, 1333, 3169]}, "zero_point_energy_to_add_eV": {"barrier": {"H": -0.082, "D": -0.058}, "reverse_barrier": {"H": -0.152, "D": -0.108}, "reaction_energy": {"H": 0.071, "D": 0.05}}}, "electrons_in_HSE06": {"gap of Si, eV": 1.13, "start": {"iao_charges": {"H254": -0.2, "Si171": 1.09, "Si177": 1.32, "Si192": 1.08, "N230": -1.1}}, "top": {"iao_charges": {"H254": 0.16, "Si171": 1.12, "Si177": 1.09, "Si192": 1.03, "N230": -1.07}, "hirshfeld_spins": {"Si177": 0.25, "N239": 0.12, "N230": 0.09, "H254": 0.08}}, "end": {"iao_charges": {"H254": 0.32, "Si171": 1.22, "Si177": 1.18, "Si192": 1.21, "N230": -1.03}, "localised orbitals over the valence edge of Si": [{"eV": 0.84, "spin": "both", "filling": 0.0, "largest_shares": {"Si192": 0.24, "Si171": 0.17, "Si177": 0.12, "N224": 0.05}}]}}, "ends_in_r²SCAN": {"start": [{"atom": "H254", "bonds_angstrom": {"Si177": 1.46}}, {"atom": "Si171", "bonds_angstrom": {"N141": 1.764, "N229": 1.815, "N235": 1.834, "Si192": 2.407}, "bond_angles_degrees": [91.8, 102.5, 111.6, 112.2, 115.5, 120.0]}, {"atom": "Si177", "bonds_angstrom": {"H254": 1.46, "N197": 1.685, "N230": 1.69, "N240": 1.713}, "bond_angles_degrees": [100.3, 104.5, 105.5, 107.8, 112.2, 126.4]}, {"atom": "Si192", "bonds_angstrom": {"N224": 1.771, "N200": 1.794, "N242": 1.808, "Si171": 2.407}, "bond_angles_degrees": [88.9, 98.4, 104.1, 112.7, 120.7, 122.2]}, {"atom": "N230", "bonds_angstrom": {"Si177": 1.69, "Si181": 1.742, "Si166": 1.791}, "bond_angles_degrees": [106.4, 125.2, 127.2]}], "end": [{"atom": "H254", "bonds_angstrom": {"N230": 1.023}}, {"atom": "Si171", "bonds_angstrom": {"N141": 1.731, "N229": 1.753, "N235": 1.761}, "bond_angles_degrees": [103.7, 110.1, 125.8]}, {"atom": "Si177", "bonds_angstrom": {"N230": 1.68, "N197": 1.692, "N240": 1.704}, "bond_angles_degrees": [103.1, 110.6, 117.4]}, {"atom": "Si192", "bonds_angstrom": {"N200": 1.707, "N224": 1.725, "N242": 1.752}, "bond_angles_degrees": [90.6, 107.4, 132.5]}, {"atom": "N230", "bonds_angstrom": {"H254": 1.023, "Si177": 1.68, "Si181": 1.7}, "bond_angles_degrees": [103.0, 106.9, 150.0]}]}, "near_atoms_in_r²SCAN_angstrom": {"start": {"H254": [0.96, -0.71, 1.01], "N239": [-1.19, 0.19, -0.55], "Si177": [0.65, 0.59, 1.6], "Si186": [-0.84, -1.37, -1.15], "N240": [-1.01, 0.48, 2.04], "N230": [1.34, 1.73, 0.57], "Si168": [-2.08, 0.76, 0.8], "Si181": [0.7, 2.18, -0.99], "N229": [0.08, -2.71, -0.44], "N211": [-0.43, 1.78, -2.32], "Si171": [1.26, -2.96, 0.91], "N224": [3.23, -0.25, -0.53], "Si192": [3.03, -1.32, 0.86], "N197": [1.35, 0.78, 3.12], "N218": [0.02, 3.63, -0.44], "N245": [2.26, 2.28, -1.82], "Si172": [-1.32, -0.01, 3.62], "Si163": [3.54, 1.38, -1.02], "Si166": [2.59, 2.94, 0.97], "N235": [0.53, -3.46, 2.52], "Si180": [1.14, 2.46, 3.54], "N200": [3.6, -0.87, 2.5], "Si170": [2.73, -0.01, 3.76], "N143": [4.02, 2.2, 0.43], "N141": [2.39, -4.27, 0.58], "N242": [4.34, -2.37, 0.2], "N232": [2.53, 3.18, 2.68]}, "top, those over 0.1 Å from the start": {"H254": [0.0, 0.0, 0.0], "N239": [-1.17, 0.09, -0.51], "Si177": [0.75, 0.5, 1.51], "Si186": [-0.91, -1.46, -1.21], "N211": [-0.37, 1.72, -2.25], "Si192": [2.97, -1.21, 0.87]}, "end, those over 0.1 Å from the start": {"H254": [1.7, 0.23, -0.48], "N239": [-1.42, 0.1, -0.72], "Si177": [0.77, 0.08, 1.52], "Si186": [-0.98, -1.43, -1.25], "N240": [-0.88, 0.12, 1.91], "N230": [1.06, 0.83, 0.05], "Si168": [-2.0, 0.67, 0.74], "N229": [-0.05, -2.75, -0.43], "Si171": [0.97, -2.91, 0.99], "N224": [3.5, 0.02, -0.43], "Si192": [3.29, -1.0, 0.95], "N197": [1.51, 0.74, 2.89], "N218": [0.18, 3.54, -0.33], "N245": [2.33, 2.39, -1.69], "Si163": [3.71, 1.64, -1.01], "Si166": [3.15, 3.63, 1.01], "Si180": [1.21, 2.41, 3.33], "N200": [3.76, -0.83, 2.59], "N143": [4.23, 2.62, 0.31], "N141": [2.34, -3.9, 0.62], "N242": [4.33, -2.22, 0.24], "N232": [2.66, 3.23, 2.57]}}, "other_routes_in_r²SCAN": ["Its top lies 0.10 eV over the given one's."], "run_times": ["r²SCAN relaxation in our DFT code (253 atoms): 48 s on 16 vCPUs (AMD EPYC).", "r²SCAN single point with a search for lower states in our DFT code, 2 runs (253 atoms): 81 to 2,295 s each on 16 vCPUs (AMD EPYC, Intel Xeon).", "sketches of the reaction's routes from a model of springs: 5 s on 2 vCPUs (Intel Xeon).", "searches for saddles and their ends with a learned potential, and not DFT (253 atoms): 63 s on one shared H100.", "r²SCAN single point in our DFT code, 4 runs (253 atoms): 42 to 123 s each on 16 vCPUs (AMD EPYC 9755, Intel Xeon 6975P-C).", "r²SCAN relaxation of a reaction's end in our DFT code, 8 runs (253 atoms): 71 to 233 s each on 16 vCPUs (AMD EPYC, Intel Xeon).", "r²SCAN elastic band in our DFT code, 2 runs (253 atoms): 862 to 1,777 s each on 16 vCPUs (AMD EPYC 9755, Intel Xeon).", "r²SCAN single point with a search for lower states in our DFT code, 3 runs (253 atoms): 15 to 32 s each on one H100.", "HSE06 single point with a search for lower states in our DFT code, 4 runs (253 atoms): 30 to 119 s each on one H100.", "HSE06 single point with a search for lower states in our DFT code (253 atoms): 26 s on one H200.", "HISS single point with a search for lower states in our DFT code, 4 runs (253 atoms): 52 to 184 s each on one H100.", "HISS single point with a search for lower states in our DFT code (253 atoms): 42 s on one H200.", "r²SCAN displacements of hydrogen in our DFT code, 3 runs (253 atoms): 123 to 271 s each on 16 vCPUs (AMD EPYC, Intel Xeon)."]}